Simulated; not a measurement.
{"formula": "BaAg2SnSeS3", "space_group": "P1", "property": "point defect", "of": {"defect": "F on Se's site"}, "method": {"name": "HSE06 supercell at one k-point, with the atoms held where r²SCAN+rVV10 left them after a search in PBEsol, and corrected for its size", "program": "VASP 6.6.1, with our DFT code for the band gap and the permittivities, our DFT code for the step to the valence-band top, and pydefect 0.10.1 for the correction", "known_error": "Twenty donors' levels were 0.13 eV from measured ones on average, but the eight deeper than 0.1 eV were 0.3 off and the worst 1.2. Any check of this hybrid's levels against measurement, here or in the notes, used r²SCAN's step from the supercell's highest filled level to the valence-band top. None was repeated with the hybrid's own step, which is used here. That step is calculated in our DFT code, and is taken to be the same in VASP."}, "notes": ["Charges from +1 to −1 were calculated, in a supercell of 48 atoms whose images lie 10.9 Å apart. There, at one mean-value k-point, away from Γ, VASP relaxed twelve defect structures with PBEsol, and then, with r²SCAN+rVV10, the best at each charge that the defect held. A relaxation stops, often at its first step in the second functional, once it is predicted to gain under 4 meV more in the first or 8 meV in the second, and that gain is counted. One that runs out of steps may have up to 50 meV left. The size correction (after Kumagai and Oba) uses a static permittivity of 10.1 to 14.6 by axis.", "Only the nearest neighbours are listed, so longer bonds may be left out.", "The remaining notes are on the crystal's structure and ground state.", "r²SCAN+rVV10 puts Cu's and Ag's filled d levels too high, so such a compound's gap is typically 0.6 to 1.1 eV too narrow, and can close."], "values": {"host_band_gap_eV": 1.21, "stable_charges": [1, -1], "transition_levels": [{"charges": "+1/-1", "above_valence_band_eV": 0.48, "below_conduction_band_eV": 0.73}]}, "structure": {"cell": {"a": 6.4, "b": 6.44, "c": 6.487, "alpha": 115.2, "beta": 111.86, "gamma": 101.19}, "sites": [["Ag", "1a", 0, 0, 0], ["Ag", "1a", 0.3861, 0.356, 1.0005], ["Ba", "1a", 0.7019, 0.1931, 0.512], ["Sn", "1a", 0.1956, 0.6853, 0.4907], ["Se", "1a", 0.2312, 0.7214, 0.9069], ["S", "1a", 0.1741, 0.0612, 0.5101], ["S", "1a", 0.5612, 0.6531, 0.4849], ["S", "1a", 0.8306, 0.3162, 0.105]], "relaxed_in": "r²SCAN+rVV10", "starting_structure": "a calculated one from the Open Quantum Materials Database"}, "ground_state": {"method": "r²SCAN+rVV10", "program": "our DFT code", "energy_above_hull_meV_per_atom": 4, "magnetic_order": "none"}, "notes_on_the_results": {"notes": ["VASP then ran HSE06 on three of the defect's structures and on the perfect cell, with the atoms held. Those are the states that were stable in r²SCAN or might become so, and the hybrid hasn't tested any other charge. The valence-band top is the perfect cell's highest level, moved by HSE06's own step from its k-point to the true top, and the gap of 1.2 eV is HSE06's by our DFT code. These values leave out spin–orbit coupling, which hardly changes the ground state's gap. The step from the perfect cell's highest filled level to the valence-band top is 0.84 eV, by two HSE06 runs in our DFT code on r²SCAN+rVV10's structures: the perfect supercell at its one k-point, and the crystal's own cell on a k-mesh. Having only one k-point shifts that level, usually downwards through the exact exchange, and counting the step from it cancels that error.", "As the Fermi level rises through the gap, the defect's charge goes from +1 to −1. (+1/−1) lies 0.48 eV above the valence-band top and 0.73 eV below the conduction-band bottom. It takes more than one electron at once (negative U), and there the charge 0 lies 0.39 eV higher.", "Counting from the valence-band top, the study from r²SCAN+rVV10's energies, in the same gap, has (+1/−1) at 0.30 eV.", "At a charge of +1, it has 1 Sn at 2.02 Å and 1 Ba at 2.77 Å, where Se had 1 Sn at 2.53 Å, 2 Ag at 2.56 to 2.93 Å and 2 Ba at 3.35 Å (of which 2 Ag are now 3.03 to 3.27 Å away and 1 Ba is now 4.21 Å away), and lies 0.9 Å off the site. At a charge of −1, it has 1 Sn at 2.28 Å, 2 Ag at 2.46 to 3.06 Å and 1 Ba at 2.65 Å, where Se had 1 Sn at 2.53 Å, 2 Ag at 2.56 to 2.93 Å and 2 Ba at 3.35 Å (of which 1 Ba is now 3.78 Å away and 1 Sn is now 3.39 Å away), and lies 1.6 Å off the site."]}, "run_times": {"this_property": ["Our DFT code, r²SCAN single point (8 atoms, 4×4×4 k-mesh): 13 s on 4 vCPUs (AMD EPYC).", "Our DFT code, r²SCAN single point (8 atoms, 6×6×6 k-mesh): 13 s on 16 vCPUs (AMD EPYC).", "Our DFT code, r²SCAN single point with band energies (8 atoms, 5×5×5 k-mesh, bands at 373 k-points): 24 s on 16 vCPUs (AMD EPYC).", "Our DFT code, r²SCAN single point with band energies, 2 runs (8 atoms, 5×5×5 k-mesh): 21 s (bands at 15 k-points) and 25 s (bands at 30 k-points) on 4 vCPUs (AMD EPYC).", "Our DFT code, HSE06 single point with band energies (8 atoms, 100 k-points, bands at 2 k-points): 5.1 min on 16 vCPUs (AMD EPYC).", "Our DFT code, r²SCAN single point with band energies (8 atoms, 5×5×5 k-mesh, bands at 4 k-points): 26 s on 4 vCPUs (AMD EPYC).", "Our DFT code, r²SCAN DFPT Γ-point phonons, permittivity and Born charges with their ground state (8 atoms, 5×5×5 k-mesh, further k-points of its own for the field's response): 73 s on 16 vCPUs (AMD EPYC).", "pydefect, finite-size charge corrections, 13 runs: 2 to 4 s each on 4 vCPUs (AMD EPYC), summing to 33 s.", "Our DFT code, HSE06 single point of the perfect supercell for the step to the valence-band top (48 atoms, 1 k-point): 41 s on 16 vCPUs (Intel Xeon).", "Our DFT code, HSE06 single point with band edges for the step to the valence-band top (8 atoms, 125 k-points): 68 s on 16 vCPUs (Intel Xeon).", "Its runs, timed or not, include those on the perfect crystal, and the semilocal search for the defect's structures."]}}